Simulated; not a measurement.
{"formula": "PtCu2Au8", "space_group": "C2/m", "property": "electric field gradients and quadrupole couplings", "method": {"name": "r²SCAN", "program": "dft", "known_error": "These runs use's own PAW data, which differ from the ground state's."}, "notes": ["The gradients are for atoms at rest. Vzz is the tensor's principal value of largest size. A coupling is the size of eQVzz/h, for the isotope's tabulated quadrupole moment Q (Stone, IAEA, INDC(NDS)-0833, 2021). A site's number counts its element's sites in the structure's order.", "Spin–orbit coupling is left out, which can move the gradients at and beside Pt and Au. In our tests it moved some heavy elements' by next to nothing, and Bi's in Bi₂Se₃ by over half.", "We haven't compared a gradient at Pt with measurement, so the known error doesn't cover it."], "caution": "Some of these results are doubtful; see the notes after them.", "values": {"sites": {"Pt": {"Vzz_1e21_V_per_m2": 2.14, "asymmetry": 0.78}, "Cu": {"Vzz_1e21_V_per_m2": -0.45, "asymmetry": 0.98, "isotope": "63Cu", "quadrupole_coupling_size_MHz": 2.37, "highest_NQR_line_MHz": 1.36}, "Au1": {"Vzz_1e21_V_per_m2": 7.11, "asymmetry": 0.94, "Vzz_axis": "along a", "isotope": "197Au", "quadrupole_coupling_size_MHz": 94.0, "highest_NQR_line_MHz": 53.4}, "Au2": {"Vzz_1e21_V_per_m2": -4.08, "asymmetry": 0.31, "Vzz_axis": "along a (towards a neighbouring Pt)", "isotope": "197Au", "quadrupole_coupling_size_MHz": 53.9, "highest_NQR_line_MHz": 27.4}, "Au3": {"Vzz_1e21_V_per_m2": 3.9, "asymmetry": 0.51, "Vzz_axis": "towards a neighbouring Au", "isotope": "197Au", "quadrupole_coupling_size_MHz": 51.6, "highest_NQR_line_MHz": 26.9}, "Au4": {"Vzz_1e21_V_per_m2": 3.79, "asymmetry": 0.7, "Vzz_axis": "at 33° to its shortest bond (to Cu)", "isotope": "197Au", "quadrupole_coupling_size_MHz": 50.1, "highest_NQR_line_MHz": 27.0}}}, "structure": {"cell": {"a": 14.342, "b": 4.077, "c": 6.416, "beta": 107.38}, "sites": [["Pt", "2a", 0, 0, 0], ["Cu", "4i", 0.2738, 0, 0.36], ["Au", "4i", 0.1007, 0, 0.4605], ["Au", "4i", 0.1816, 0, 0.9158], ["Au", "4i", 0.3551, 0, 0.7967], ["Au", "4i", 0.454, 0, 0.2705]], "relaxed_in": "r²SCAN", "starting_structure": "a calculated one from the Alexandria database"}, "ground_state": {"method": "r²SCAN", "program": "dft", "energy_above_hull_meV_per_atom": 40, "magnetic_order": "none"}, "notes_on_the_results": {"notes": ["At Au3, a coarser mesh of k-points changes the gradient by 6%.", "By Löwdin's projections in the DFT code, Au1's d orbitals hold 9.76 electrons, and dxy + dx²−y² − (dxz + dyz)/2 − dz² is −0.02, with z along the axis of Vzz; Au2's d orbitals hold 9.75 electrons, and dxy + dx²−y² − (dxz + dyz)/2 − dz² is +0.01, with z along the axis of Vzz; Au3's d orbitals hold 9.76 electrons, and dxy + dx²−y² − (dxz + dyz)/2 − dz² is 0.00, with z along the axis of Vzz. These counts move charge from anions to cations, so they compare only between sites with like neighbours, and to about 0.03 electron. A positive imbalance makes Vzz more positive, but uneven p orbitals, which aren't counted, often outweigh it.", "The gradient at Pt is what is left of large parts that cancel.", "The gradient at Au1, Au2, Au3 and Au4 is less sure than the known error says. Those of linear gold(I) were 11 to 38% too small, and those of square-planar gold(III) up to 1.9 mm/s off, most of all where the measured one is near zero.", "At Pt and Cu, a coarser mesh of k-points may change the gradient by up to a quarter, or by 0.04 × 10²¹ V/m² where it is small.", "Where the asymmetry is near 1, Vzz's sign and axis say little."]}, "run_times": {"this_property": ["r²SCAN single point with electric field gradients (11 atoms, 1,152 k-points): 54 s on 16 vCPUs (Intel Xeon).", "r²SCAN single point with electric field gradients on a coarser k-mesh as a check (11 atoms, 540 k-points): 98 s on 4 vCPUs (Intel Xeon).", "r²SCAN single point (11 atoms, 540 k-points): 14 s on 16 vCPUs (AMD EPYC).", "Together these used 25 vCPU-minutes."]}}